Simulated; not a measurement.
{"subject": "Diffusion of one Ru adatom on Co(0001) with Ga in a quarter of its top layer", "series": ["Adatoms on Co(0001) with Ga in a quarter of its top layer, in which the adatom changes", "Ru adatoms on Co(0001), with a solute in a quarter of its top layer, in which the solute changes"], "substrate": "The cell has Co₆₀Ga₄ and one adatom, in 10.06 × 10.06 Å at 60°, and is 22.0 Å high. It was cut from the hcp crystal (a = 2.516 Å in RPBE, and r²SCAN+rVV10's c/a of 1.626), with close-packed rows along x, and its lowest 32 atoms are held. The added element's arrangement is a chosen model, p(2×2), and wasn't compared with others, such as mixed, clustered or misfitted ones. In RPBE the slab's moments of over 0.3 μB are all parallel. The clean slab was relaxed in each semilocal method, also from one random shake, which found nothing lower by over 0.02 eV. No other reconstruction was tried, whatever the real face does.", "method": {"RPBE": "Plane-wave PAW in the DFT code, with a cutoff of 420 eV (the middle of a smooth one), 3 × 3 k-points centred on Γ, Gaussian smearing of 0.15 eV extrapolated to zero, and a dipole correction. Spin is collinear, with a free moment. Each site and saddle is converged to 0.03 eV/Å on DFT's own forces, and each saddle's DFT curvature along its path is negative or nearly zero, unless a doubt says otherwise. Forces had an SCF tolerance of 1e-6 eV an atom, which is looser than the default. Each energy had the default, and the program's search for lower electronic states. In a magnetic slab that search keeps the order of the slab's moments.", "r²SCAN+rVV10": "Converged in the same way at its own lattice constant (-2.1%), with a cutoff of 510 eV. RPBE's points didn't give its barriers, so it had a search of its own, from those paths.", "search": "The learned potential PET-OMat-S v1.0.0, corrected to this case's 25 RPBE points, proposed the structures. From 10 unlike places it found 2 sites and traced 1 path between sites, and 5 exchanges with one surface atom, of which DFT followed the lowest if it came within about 0.6 eV of the hops. Every energy here is DFT's, but which sites a saddle joins, and the stability of each point in other directions, rest on that corrected potential.", "left_out": "The energies have no zero-point or thermal part, and no spin–orbit coupling. The cell is neutral, and the surface has no defects but those named."}, "known_errors": ["No measurement on a strained, capped, alloyed or partly covered metal was compared. Against 87 measured barriers on flat faces, mostly of metals, r²SCAN+rVV10's median error is 26% (0.08 eV), more often too high than too low, which misses our mark of 20%. Between cases that share an adatom or a substrate and differ by over 0.1 eV, it has the right order in 169 of 186 pairs, with a mean error of 47% of the mean difference. The measurements have errors too, and those of different laboratories sometimes differ severalfold. On the 67 that all three have, the median errors are 25% in r²SCAN+rVV10, 26% in PBEsol and 19% in RPBE.", "Against 26 measured adsorption energies of metal atoms, nearly all on metals, r²SCAN+rVV10's median error is 26% (0.53 eV; always guessing the measured median gives 15%), and it binds too strongly in 21. That misses our mark of 10%.", "A harder search from other starts, begun on another potential, was made for 24 random cases of this sort. It changed none of 31 barriers by over 0.03 eV, and 2 more had a value in only one of the searches. Rearranged structures are only met by chance, and it met one over 0.1 eV below the usual search's lowest in 1 of those cases. In one its lowest site was 1.6 eV (20%) higher.", "In 15 random cases on flat metals, two more layers with a finer k-mesh and more vacuum changed barriers by a mean of 0.01 eV (2% of their mean size) and at most 0.03 eV, and adsorption energies by a mean of 0.04 eV (1% or less of their mean size) and at most 0.14 eV. In 1 case the larger cell gave no barrier. In one more the two cells' lowest sites were unlike structures, 2.8 eV apart.", "In 11 random cases on flat metals, a wider cell changed barriers by a mean of 0.01 eV (3% of their mean size) and at most 0.07 eV, and adsorption energies by a mean of 0.04 eV (1% of their mean size) and at most 0.11 eV. In one more the two cells' lowest sites were unlike structures, 1.1 eV apart."], "meanings": "An adsorption energy is from the clean slab and the free atom, and is negative where the atom binds. A barrier for hopping is the highest saddle on the lowest route that was found from the adatom's lowest site to a copy of it, less that site's energy. A structure counts as rearranged, and not as a site, if an atom of the slab has left its place, or if the adatom lies over 2 Å below where it would touch the slab from above (by covalent radii). In an exchange the adatom takes a surface atom's place, and that atom becomes the adatom. Its barrier also counts from the lowest site.", "energies_eV": {"barrier for hopping, in the easiest direction": {"RPBE": 0.603, "r²SCAN+rVV10": 0.654}, "barrier for exchange with a surface atom": {"RPBE": 1.131, "r²SCAN+rVV10": 1.235}, "adsorption energy": {"RPBE": -4.039, "r²SCAN+rVV10": -4.587}, "energy after an exchange, from the adatom's lowest site": {"RPBE": -1.024}}, "rates_per_second": {"about": "At 25, 100, 250 and 400 °C, for crossing one copy of that saddle from the site that its barrier counts from, by transition-state theory with no tunnelling or recrossing. Every method takes RPBE's prefactors, which treat the adatom alone, on a held slab, as a quantum harmonic oscillator. The prefactors haven't been checked against measurements, and an error of 0.1 eV in a barrier changes a rate 49-fold at 25 °C and 5.6-fold at 400 °C.", "hopping, in the easiest direction": {"prefactor": "1.5e12, 1.5e12, 1.5e12, 1.5e12 (from vibrations of 2.5, 2.5 and 5.6 THz at the site, and 4.0 and 5.6 THz across the saddle)", "RPBE": "9.6e1, 1.1e4, 2.3e6, 4.6e7", "r²SCAN+rVV10": "1.3e1, 2.2e3, 7.5e5, 1.9e7"}, "exchange with a surface atom": {"prefactor": "1.5e12, 1.5e12, 1.5e12, 1.5e12 (assumed to be that for hopping in the easiest direction, so these rates may be tenfold off or more)", "RPBE": "1.1e-7, 8.0e-4, 1.9e1, 5.1e3", "r²SCAN+rVV10": "2.0e-9, 3.1e-5, 1.9e0, 8.5e2"}}, "routes_in_RPBE": {"barrier for hopping, in the easiest direction": "Routes of this height span the whole plane. On the corrected potential one of them has 2 moves, of 2.9 and 2.9 Å, and advances by (-2.5, -4.3) Å.", "barrier for exchange with a surface atom": "On the corrected potential the Ga atom that is pushed out ends 4.4 Å from where the adatom was."}, "sites_and_saddles_in_RPBE": {"lowest site": {"place": "an hcp hollow (above an atom of the second layer)", "nearest_neighbours_A": "1 Co at 2.38, 2 Co at 2.39", "height_over_the_clean_slab's_outermost_atom_A": 1.43, "most_displaced_atom_of_the_slab": "Co, by 0.07 Å", "adatom's_Bader_charge_e": -0.12, "adatom's_Hirshfeld_moment_muB_along_the_top_layer's": 2.19, "change_in_the_work_function_eV": -0.37, "atoms_around_the_adatom_A": "Ru 0.00 0.00 0.00; Co -1.33 -0.77 -1.83; Co 0.00 1.53 -1.83; Co 1.33 -0.77 -1.83; Ga -2.50 1.45 -1.36; Ga 0.00 -2.89 -1.36; Ga 2.50 1.45 -1.36; Co 0.00 0.00 -3.82"}, "saddle of the hop": {"energy_over_the_lowest_site_eV": 0.603, "place": "0.4 Å from a bridge", "nearest_neighbours_A": "1 Co at 2.24, 1 Ga at 2.42", "height_over_the_clean_slab's_outermost_atom_A": 1.43, "most_displaced_atom_of_the_slab": "Co, by 0.25 Å", "adatom's_Bader_charge_e": -0.18, "adatom's_Hirshfeld_moment_muB_along_the_top_layer's": 1.83, "change_in_the_work_function_eV": -0.38, "adatom's_rough_share_of_the_motion_along_the_path": 0.92, "atoms_around_the_adatom_A": "Ru 0.00 0.00 0.00; Co 0.54 -0.86 -1.99; Ga -0.95 1.68 -1.46; Co -2.01 -0.65 -1.72; Co 1.59 1.43 -1.69; Co -0.83 -2.89 -1.84; Co 2.98 -0.70 -1.83; Ga 1.70 -2.90 -1.37; Co -0.83 0.04 -3.81; Co -3.40 1.51 -1.86; Co 0.44 3.71 -1.86"}, "saddle of the exchange": {"energy_over_the_lowest_site_eV": 1.131, "nearest_neighbours_A": "2 Co at 2.31, 1 Ga at 2.40", "height_over_the_clean_slab's_outermost_atom_A": 1.03, "most_displaced_atom_of_the_slab": "Ga, by 1.76 Å, with its neighbours 2 Co at 2.40, 1 Ru at 2.40 Å", "adatom's_Bader_charge_e": -0.23, "adatom's_Hirshfeld_moment_muB_along_the_top_layer's": 1.64, "change_in_the_work_function_eV": -0.2, "adatom's_rough_share_of_the_motion_along_the_path": 0.51, "atoms_around_the_adatom_A": "Ru 0.00 0.00 0.00; Co 0.31 1.75 -1.48; Co 1.67 -0.61 -1.48; Ga -2.06 -1.20 0.25; Co 0.12 -2.53 -1.33; Co -2.13 1.37 -1.33; Co 0.20 0.12 -3.31; Co 2.80 1.62 -1.44; Co -3.60 -0.62 -1.50; Co -2.34 -2.82 -1.50; Co -2.27 0.12 -3.40; Co -1.03 -2.03 -3.40; Co -1.03 3.75 -1.45; Co 2.73 -2.77 -1.45"}, "end of the exchange": {"energy_over_the_lowest_site_eV": -1.024, "nearest_neighbours_A": "1 Ga at 2.51, 4 Co at 2.53, 2 Co at 2.54, 1 Co at 2.55, 1 Co at 2.57, 1 Co at 2.58", "height_over_the_clean_slab's_outermost_atom_A": -0.3, "most_displaced_atom_of_the_slab": "Ga, by 2.27 Å, with its neighbours 1 Ru at 2.51, 1 Co at 2.54, 1 Co at 2.55 Å", "place": "in the place of the atom that it pushed out", "adatom's_Bader_charge_e": -0.41, "adatom's_Hirshfeld_moment_muB_along_the_top_layer's": 0.65, "change_in_the_work_function_eV": -0.17, "atoms_around_the_adatom_A": "Ru 0.00 0.00 0.00; Ga -1.32 -0.76 2.00; Co 1.25 2.20 -0.10; Co 2.53 -0.01 -0.10; Co 1.25 -2.20 -0.10; Co -1.28 2.19 -0.10; Co 1.26 0.73 -2.08; Co -0.02 -1.47 -2.08; Co -1.28 0.72 -2.08; Co -2.57 0.00 -0.08; Co -1.29 -2.23 -0.08; Co 2.50 -1.46 -2.09; Co -0.01 2.89 -2.09; Co -2.52 -1.46 -2.09; Co -0.01 -0.01 -4.15"}, "other site 1": {"energy_over_the_lowest_site_eV": 0.04, "place": "an fcc hollow (above no atom of the second layer)", "nearest_neighbours_A": "3 Co at 2.39", "height_over_the_clean_slab's_outermost_atom_A": 1.45, "most_displaced_atom_of_the_slab": "Ga, by 0.09 Å", "adatom's_Bader_charge_e": -0.12, "adatom's_Hirshfeld_moment_muB_along_the_top_layer's": 2.19, "change_in_the_work_function_eV": -0.39, "atoms_around_the_adatom_A": "Ru 0.00 0.00 0.00; Co 1.31 0.76 -1.84; Co 0.00 -1.52 -1.84; Co -1.32 0.76 -1.84; Ga 2.50 -1.45 -1.36; Ga 0.00 2.90 -1.36; Ga -2.51 -1.45 -1.36; Co 1.26 -0.73 -3.83; Co 0.00 1.46 -3.83; Co -1.27 -0.73 -3.83"}}, "in_the_other_searches": {"r²SCAN+rVV10": {"lowest site": {"place": "an fcc hollow (above no atom of the second layer)", "nearest_neighbours_A": "3 Co at 2.36", "size_of_the_adatom's_moment_muB": 2.36}, "saddle of the easiest hop": {"place": "0.5 Å from a bridge", "nearest_neighbours_A": "1 Co at 2.22, 1 Ga at 2.39, 1 Co at 2.66", "size_of_the_adatom's_moment_muB": 2.12}}}, "clean_surface": {"work_function_eV": {"RPBE": 4.53, "r²SCAN+rVV10": 4.71}, "top_layer's_d_band_centre_from_the_Fermi_level_eV": {"RPBE": {"Co": -1.43}}, "largest_Hirshfeld_moment_of_an_atom_muB": {"RPBE": 1.83, "r²SCAN+rVV10": 1.85}}, "free_atom": {"moment_muB": {"RPBE": 4.0, "r²SCAN+rVV10": 4.0}}, "run_times": ["r²SCAN+rVV10 relaxation of a bulk metal in the DFT code (2 atoms): 14 s on 8 vCPUs (AMD EPYC).", "r²SCAN+rVV10 relaxation of a clean slab (64 atoms): 326 s on 16 vCPUs (AMD EPYC).", "RPBE relaxation of a bulk metal in the DFT code (2 atoms): 13 s on 8 vCPUs (AMD EPYC).", "RPBE relaxation of a clean slab, 2 runs (64 atoms): 111 to 535 s each on 16 vCPUs (Intel Xeon).", "search for sites and paths on the learned potential PET-OMat-S v1.0.0 (65 atoms): 148 s on 8 vCPUs (AMD EPYC).", "RPBE single points that steer the search in the DFT code, 7 runs (65 atoms): 72 to 278 s each on 16 vCPUs (AMD EPYC, Intel Xeon, Intel Xeon 6975P-C).", "search for sites and paths on the learned potential PET-OMat-S v1.0.0, corrected to the DFT points so far, 5 runs (65 atoms): 133 to 336 s each on 8 vCPUs (AMD EPYC, Intel Xeon).", "RPBE points that settle a minimum, and its search for lower states, in the DFT code, 3 runs (65 atoms): 178 to 245 s each on 16 vCPUs (AMD EPYC).", "RPBE points that settle a saddle, and its search for lower states, in the DFT code, 2 runs (65 atoms): 452 to 518 s each on 16 vCPUs (Intel Xeon, Intel Xeon Platinum 8488C).", "RPBE single point of a clean slab, with the search for lower states, in the DFT code (64 atoms): 214 s on 16 vCPUs (AMD EPYC).", "RPBE states of a free atom in the DFT code (1 atoms): 16 s on 8 vCPUs (AMD EPYC).", "RPBE single points for the adatom's vibrations in the DFT code, 2 runs (65 atoms): 769 to 777 s each on 16 vCPUs (Intel Xeon, Intel Xeon Platinum 8488C).", "r²SCAN+rVV10 single point of a clean slab, with the search for lower states, in the DFT code (64 atoms): 732 s on 16 vCPUs (Intel Xeon).", "r²SCAN+rVV10 states of a free atom in the DFT code (1 atoms): 43 s on 8 vCPUs (AMD EPYC).", "r²SCAN+rVV10 points that settle a minimum, and its search for lower states, in the DFT code, 3 runs (65 atoms): 363 to 496 s each on 16 vCPUs (AMD EPYC, Intel Xeon).", "r²SCAN+rVV10 points that settle a saddle, and its search for lower states, in the DFT code, 2 runs (65 atoms): 873 to 1,200 s each on 16 vCPUs (Intel Xeon).", "r²SCAN+rVV10 single points that steer the search in the DFT code, 6 runs (65 atoms): 147 to 353 s each on 16 vCPUs (AMD EPYC 9755, Intel Xeon, Intel Xeon 6975P-C)."]}